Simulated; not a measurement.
{"formula": "LaRuSn2", "space_group": "Cmcm", "property": "Mössbauer parameters", "of": {"nucleus": "119Sn"}, "method": {"name": "r²SCAN", "program": "dft", "known_error": "In our tests its isomer shifts missed 27 measured ones by 0.12 mm/s on average, and its splittings were typically a quarter off, and too large for tin(II)."}, "notes": ["The parameters are for atoms at rest. Velocities are for the γ ray of 23.87 keV. The splitting has the sign of eQVzz, for the excited level's tabulated quadrupole moment Q of −132 mb (Stone, IAEA, INDC(NDS)-0833, 2021).", "The isomer shift is against CaSnO₃ or SnO₂, from the density at the nucleus by a straight line that is fitted to the measured shifts of 27 sites. How well it ranks similar crystals hasn't been tested.", "Spin–orbit coupling is left out, which can move the gradients at and beside Sn. In our tests it moved some heavy elements' by next to nothing, and Bi's in Bi₂Se₃ by over half."], "caution": "The crystal's structure or ground state is in some doubt; see the notes after the results.", "values": {"sites": {"Sn": {"isomer_shift_mm_per_s": 1.81, "quadrupole_splitting_mm_per_s": -1.33, "Vzz_1e21_V_per_m2": 15.9, "asymmetry": 0.25, "Vzz_axis": "along b"}}}, "structure": {"cell": {"a": 4.397, "b": 11.239, "c": 7.636}, "sites": [["La", "4c", 0, 0.0673, 0.25], ["Ru", "4c", 0, 0.7868, 0.25], ["Sn", "8f", 0, 0.3499, 0.0505]], "relaxed_in": "r²SCAN", "starting_structure": "a calculated one from the Alexandria database"}, "ground_state": {"method": "r²SCAN", "program": "dft", "energy_above_hull_meV_per_atom": 18, "magnetic_order": "none"}, "notes_on_the_results": {"notes": ["By Löwdin's projections, Sn's valence shell holds 1.34 s and 2.71 p electrons, of which the p orbital along the axis of Vzz holds 0.82 electrons, and the two across it 0.95 each on average. These counts move charge from anions to cations, so they compare only between sites with like neighbours, and to about 0.03 electron. In our tests an imbalance of under 0.2 electron followed the gradient poorly. In a few test crystals an s electron was worth about +3.6 mm/s of shift, and a p electron −0.4.", "The remaining notes are on the crystal's structure and ground state.", "Learned potentials relaxed some other structures of this formula and put them higher, and DFT didn't calculate them, so one may still be lower."]}, "run_times": {"this_property": ["r²SCAN single point with electric field gradients, 2 runs (8 atoms): 12 s (960 k-points) and 23 s (2,160 k-points) on 16 vCPUs (AMD EPYC).", "r²SCAN single point (8 atoms, 540 k-points): 43 s on 4 vCPUs (AMD EPYC).", "Together these used 12 vCPU-minutes."]}}